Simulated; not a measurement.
{"formula": "YNi2Al3", "space_group": "P6/mmm", "property": "orbital make-up of the electronic states", "method": {"name": "r²SCAN, with Löwdin's projections of the states", "program": "our DFT code", "known_error": "In our tests on 61 crystals, our DFT code and VASP agreed within 0.05 eV on a centre and 1 point on a share nine times in ten, but another choice of orbitals often changes a share by 10 to 60% of itself, and typically moves a centre by 0.1 eV, or by 0.3 for an early metal's d and 0.7 for a metal's p."}, "notes": ["Our DFT code projects the states on free atoms' orbitals, made orthogonal by Löwdin's method, and our own script averages over energy, so counts and shares are approximate.", "A shell's centre is the mean energy of the middle 80% of its filled states, over all its element's atoms, and its marks are the means around their 10% and 90% points. Its count includes its share of the bonds, so a formally empty shell has one too.", "Energies are from the Fermi level, and states are counted down to −12 eV, or −17 for Y 4d and Al 3p. A shell may have gaps between its marks, so its centre is a mean and needn't be a level. Weight in a distant band can pull a mark far out, and the centre too.", "Densities of states are of both spins, and are converged to about 5%, except beside narrow peaks and in dips. Those at the Fermi level are averaged over about 0.1 eV, so beside a steep edge they take in its tail.", "The rest of the states lies in shells that aren't named, such as most elements' outer s, or in no orbital, as between the atoms. Most metals' empty p shells aren't projected on, so their neighbours' counts and shares take in part of that weight.", "The d shell of Y is wide enough to take in part of the neighbours' states, so its weight in the filled states and at the Fermi level can be too high.", "The remaining notes are on the crystal's structure and ground state.", "A crystal with this formula and space group has been made, but this one began from another, predicted structure, and needn't have the same arrangement of atoms."], "caution": "The crystal's structure or ground state is in some doubt; see the notes after the results.", "values": {"filled_shells": {"Y 4d": {"electrons_per_atom": 2.1, "centre_eV": -2.19, "lower_mark_eV": -5.8, "upper_mark_eV": -0.3}, "Ni 3d": {"electrons_per_atom": 8.9, "centre_eV": -1.98, "lower_mark_eV": -3.1, "upper_mark_eV": -0.9}, "Al 3p": {"electrons_per_atom": 2.4, "centre_eV": -3.41, "lower_mark_eV": -7.3, "upper_mark_eV": -0.6}}, "states_at_the_fermi_level_per_eV_per_atom": 0.47, "mean_states_per_eV_per_atom_in_ranges_from_the_fermi_level": {"−1.5 to 0 eV": 0.83, "−0.3 to 0 eV": 0.56, "0 to 0.3 eV": 0.42, "0 to 1.5 eV": 0.29}, "shares_at_the_fermi_level_percent": {"Ni 3d": 39, "Al 3p": 34, "Y 4d": 20, "the rest": 7}, "states_at_the_fermi_level_per_eV_per_atom_of_its_element": {"Y 4d": 0.57, "Ni 3d": 0.56, "Al 3p": 0.32}}, "structure": {"cell": {"a": 5.232, "c": 3.968}, "sites": [["Y", "1a", 0, 0, 0], ["Ni", "2c", "1/3", "2/3", 0], ["Al", "3g", 0.5, 0, 0.5]], "relaxed_in": "r²SCAN", "starting_structure": "a calculated one from the Alexandria database"}, "ground_state": {"method": "r²SCAN", "program": "our DFT code", "energy_above_hull_meV_per_atom": 25, "magnetic_order": "none"}, "notes_on_the_results": {"notes": ["Within 1.5 eV of the Fermi level the density of states, per eV and atom and averaged over about 0.1 eV, is highest (1.37) at −1.15 eV. It stays above half of that from −2.98 to −0.48 eV, which reaches beyond those 1.5 eV. Within 1.5 eV of the Fermi level it is lowest (0.22) at +1.45 eV.", "The remaining notes are on the crystal's structure and ground state.", "The crystal lies 25 meV per atom above another structure of this formula, one from the Materials Project in space group P6/mmm too but with its atoms arranged differently."]}, "run_times": {"this_property": ["Our DFT code, r²SCAN single point with density of states (6 atoms, 576 k-points, 3,825-point k-mesh for the density of states): 23 s on 4 vCPUs (AMD EPYC)."]}}